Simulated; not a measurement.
{"formula": "Cs2CrPu2S6", "space_group": "C2/m", "property": "magnetic ground state among collinear orders", "method": {"name": "r²SCAN+rVV10", "program": "dft", "known_error": "On compounds of Ce, Yb and the actinides in our tests, it told rightly whether a magnet has a net moment or is an antiferromagnet in 29 of 41, and gave moments to 30 of 43 that have no magnetic order."}, "notes": ["The moments are spins alone, and a site's is that within a sphere whose radius is about 0.4 of its atom's shortest bond.", "A label such as S1 counts that element's sites, in the structure's order.", "The polarisation is averaged over about 0.1 eV.", "A partly filled 5f shell has several states in r²SCAN, and a calculation can end in one that is up to 0.1 eV per atom above the lowest, with another gap and another ranking of the magnetic orders.", "The moments on plutonium are the spins alone, without the orbital moment, which opposes the spin and is usually as large or larger. The real moments on plutonium, and their order, may be quite different, or they may vanish. With five 5f electrons plutonium's real moment is about 1 μB at most, and with six it is zero, so a larger spin here doesn't mean a larger real moment.", "Without a U, r²SCAN+rVV10 can turn an insulating sulfide or selenide with moments into a metal, as r²SCAN did GaV₄S₈ in our tests, though most such metals had no gap in HSE06 either.", "r²SCAN+rVV10 can give a metal moments that are too large, or that the real one lacks, and can choose the wrong order."], "caution": "Some of these results are doubtful; see the notes after them.", "structure": {"cell": {"a": 6.892, "b": 11.421, "c": 8.422, "beta": 105.39}, "sites": [["Cs", "4g", 0, 0.1737, 0], ["Cr", "2c", 0, 0, 0.5], ["Pu", "4h", 0, 0.3335, 0.5], ["S", "4i", 0.2399, 0, 0.3269], ["S", "8j", 0.2141, 0.1536, 0.6724]], "relaxed_in": "r²SCAN+rVV10", "starting_structure": "a calculated one from the Alexandria database"}, "values": {"magnetic_order": "ferromagnetic", "kind_of_order_is_decided_in_this_method": false, "net_moment_μB_per_formula_unit": 12.0, "magnetisation_T": 0.44, "site_moments_μB": {"Cr": 2.85, "Pu": 4.4, "S1": -0.09, "S2": -0.1}, "spin_polarisation_at_fermi_level_percent": 100, "whole_band_gap_of_the_insulating_spin_eV": 2.9, "list_of_orders": [{"order": "parallel spins", "energy_meV_per_magnetic_atom": 0}, {"order": "spins opposed in none of the Pu–Pu pairs at 3.80 Å, none of the Cr–Pu pairs at 3.81 Å, none at 3.94 Å and all of the Cr–Cr pairs at 8.42 Å", "energy_meV_per_magnetic_atom": 0.1}, {"order": "spins opposed in none of the Pu–Pu pairs at 3.80 Å, none of the Cr–Pu pairs at 3.81 Å, half at 3.94 Å and all of the Cr–Cr pairs at 8.42 Å", "energy_meV_per_magnetic_atom": 13.5}, {"order": "Cr opposed to Pu (spins opposed in none of the Pu–Pu pairs at 3.80 Å, all of the Cr–Pu pairs at 3.81 Å, all at 3.94 Å and none of the Cr–Cr pairs at 8.42 Å)", "energy_meV_per_magnetic_atom": 21}, {"order": "spins opposed in all of the Pu–Pu pairs at 3.80 Å, none of the Cr–Pu pairs at 3.81 Å, half at 3.94 Å and all of the Cr–Cr pairs at 8.42 Å", "energy_meV_per_magnetic_atom": 21}]}, "ground_state": {"method": "r²SCAN+rVV10", "program": "dft", "energy_above_hull_meV_per_atom": 48}, "notes_on_the_results": {"notes": ["By their coarse meshes of k-points, the list's energies can be several meV off.", "The magnetic order is undecided, since the lowest states are too close to rank with confidence. One of them has opposed spins and no net moment, and the values are for another.", "This is the lowest state found from 14 collinear starts. The list's distances and energies, per Cr or Pu atom, are from rougher runs with fewer k-points, on the structure relaxed from parallel spins. With the full k-points, and relaxed only where that promised a gain, the best other state lies 0.1 meV per Cr or Pu atom higher. The list leaves out further states, from +21 up.", "The ground state's Fermi level lies about 0.1 eV above a gap of about 0.5 eV, with 1 electron between them for every 11 atoms. It is a half-metal, with its gap in the minority spin. r²SCAN puts the filled 5f levels of plutonium too high and the empty ones too low, which can close a gap, and then makes its magnetic order and spin polarisation unreliable.", "Its bands and formation energy have no values with spin–orbit coupling, since the run with it ended with other moments than the run without, which may or may not be the coupling's doing.", "The sizes of their spin moments in μB with the coupling, and in brackets without it, are: Cr 2.76 (2.85), Pu 4.15 (4.40), net 5.70 (12.00) per formula unit."]}}